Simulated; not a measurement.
{"formula": "Ba4Zr3O10", "space_group": "I4/mmm", "property": "point defect", "of": {"defect": "La on Ba's site", "site": ["Ba", "4e", 0, 0, 0.2963]}, "method": {"name": "HSE06 supercell at one k-point, with the atoms held where r²SCAN left them after a search in PBEsol, and corrected for its size", "program": "VASP 6.6.1, with our DFT code for the band gap and the permittivities, and pydefect 0.10.1 for the correction", "known_error": "Twenty donors' levels were 0.13 eV from measured ones on average, but the eight deeper than 0.1 eV were 0.3 off and the worst 1.2."}, "notes": ["Charges from +1 to −1 were calculated, in a supercell of 85 atoms whose images lie 9.4 Å apart. There, at one mean-value k-point, away from Γ, VASP relaxed eleven defect structures with PBEsol, and then, with r²SCAN, the best at each charge that the defect held. A relaxation stops, often at its first step in the second functional, once it is predicted to gain under 4 meV more in the first or 8 meV in the second, and that gain is counted. One that runs out of steps may have up to 50 meV left. The size correction (after Kumagai and Oba) uses a static permittivity of 28 to 47 by axis. Of two sites it is on the one that is lowest at a charge of +1, by 0.44 eV in PBEsol. Its other charges were started only there, and on another site its levels may differ.", "Only the nearest neighbours are listed, so longer bonds may be left out.", "The remaining notes are on the crystal's structure and ground state.", "The gap in r²SCAN is typically 20 to 30% too narrow, by our tests."], "caution": "Some of these results are doubtful; see the notes after them.", "values": {"host_band_gap_eV": 4.69, "stable_charges": [1, 0], "further_charges_may_be_stable": true, "transition_levels": [{"charges": "+1/0", "above_valence_band_eV": 4.69, "below_conduction_band_eV": 0.0, "kind": "shallow donor"}]}, "structure": {"cell": {"a": 4.204, "c": 30.258}, "sites": [["Ba", "4e", 0, 0, 0.2963], ["Ba", "4e", 0, 0, 0.4311], ["Zr", "2a", 0, 0, 0], ["Zr", "4e", 0, 0, 0.1399], ["O", "4c", 0, 0.5, 0], ["O", "4e", 0, 0, 0.0695], ["O", "4e", 0, 0, 0.2089], ["O", "8g", 0, 0.5, 0.139]], "relaxed_in": "r²SCAN", "starting_structure": "a calculated one from the Alexandria database"}, "ground_state": {"method": "r²SCAN", "program": "our DFT code", "energy_above_hull_meV_per_atom": 0, "magnetic_order": "none"}, "notes_on_the_results": {"notes": ["VASP then ran HSE06 on two of the defect's structures and on the perfect cell, with the atoms held. Those are the states that were stable in r²SCAN or might become so, with any other spin that lay lowest in PBEsol but that neither of the two could hold, and the hybrid hasn't tested any other charge. The valence-band top is the perfect cell's highest level, moved by r²SCAN's step from its k-point to the true top, and the gap of 4.7 eV is HSE06's by our DFT code.", "As the Fermi level rises through the gap, the defect's charge goes from +1 to 0. (+1/0) is shallow: no deeper state of its electron was found, and a hydrogen-like model with a calculated band mass of 0.55 free-electron masses binds it by under 0.01 eV. No negative state was found to be stable in the gap.", "Counting from the valence-band top, the study from r²SCAN's energies, in the same gap, has (+1/0) shallow, under 0.01 eV from the conduction-band bottom by a hydrogen-like model.", "At a charge of +1, it has 9 O at 2.48 to 2.96 Å, where Ba had 9 O at 2.64 to 2.98 Å.", "In HSE06 some of the charge is in a band at a charge of 0, so that state is left out.", "Where La has a partly filled d or f shell, its levels are less sure, since its structures and spins come from semilocal functionals, and a hybrid too can misplace such a shell. At a charge of −1 the extra electrons spread widely from each of the search's usual starting structures that settled in PBEsol, whose conduction band lies too low. So four distorted starting structures were relaxed again at a k-point where that band lies 0.33 eV higher. None gave a settled structure with those electrons localised in the gap. A DX centre isn't ruled out.", "These further numbers aren't settled. A state at a charge of 0 isn't counted, since some of the charge is in a band. If it is counted, then by HSE06's own states, at +1 and 0, (+1/0) lies 0.29 eV inside the conduction band. The energy of so spread an electron depends on the cell. At its one k-point, the perfect crystal's lowest empty level lies 0.43 eV above the conduction-band bottom, and the electron gains up to 0.10 eV by exchange with itself.", "A shallow level's depth isn't the hybrid's own, since the model takes its mass and permittivity from the study in r²SCAN. HSE06 often makes so wide a gap too narrow, by a few tenths of an eV or, in the widest, by over 2 eV, so levels may lie further from one edge or both than is given, and one just inside the true gap may be missed."]}, "run_times": {"this_property": ["Our DFT code, r²SCAN single point (17 atoms, 49 k-points): 16 s on 4 vCPUs (Intel Xeon Platinum 8124M).", "Our DFT code, HSE06 single point with band energies (17 atoms, 25 k-points, bands at 3 k-points): 31 s on 16 vCPUs (AMD EPYC).", "Our DFT code, r²SCAN single point with band energies (17 atoms, 81 k-points, bands at 4 k-points): 5 s on 16 vCPUs (AMD EPYC).", "Our DFT code, r²SCAN DFPT Γ-point phonons, permittivity and Born charges with their ground state (17 atoms, 49 k-points, further k-points of its own for the field's response): 30 s on 16 vCPUs (AMD EPYC).", "pydefect, finite-size charge corrections, 13 runs: 2 to 6 s each on 4 vCPUs (AMD EPYC), summing to 38 s.", "Its runs, timed or not, include those on the perfect crystal, and the semilocal search for the defect's structures."]}}